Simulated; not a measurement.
{"formula": "MnPt5", "space_group": "P4/mmm", "property": "magnetic ground state among collinear orders", "method": {"name": "r²SCAN", "program": "dft", "known_error": "On metals of V to Ni other than oxides and halides in our tests, it told rightly whether a magnet has a net moment or is an antiferromagnet in 82 of 96, made strong magnets' net moments 14% too large on average, and gave moments to 13 of 22 that have no magnetic order. Its competing phases and elements may have used any of our builds. Put on one zero, their energies agreed within 0.13 meV per atom in nine of ten, but about one magnetic run in fifty ended in another state."}, "notes": ["The moments are spins alone, and a site's is that within a sphere whose radius is about 0.4 of its atom's shortest bond.", "A label such as Pt2 counts that element's sites, in the structure's order.", "The values with spin–orbit coupling rest on a further run, with no atom moved and the spins started along c. All the others leave it out.", "Plain r²SCAN's moments in the antiferromagnetic metals that we tested were about right where the measured ones are large, but 1 to 2 μB too high where those are about 2 μB or less. Plain r²SCAN also gives moments, small or large, to many metals that have no magnetic order."], "caution": "Some of these results are doubtful; see the notes after them.", "structure": {"cell": {"a": 2.768, "c": 11.787}, "sites": [["Mn", "1a", 0, 0, 0], ["Pt", "1d", 0.5, 0.5, 0.5], ["Pt", "2g", 0, 0, 0.331], ["Pt", "2h", 0.5, 0.5, 0.157]], "relaxed_in": "r²SCAN", "starting_structure": "a calculated one from the Alexandria database"}, "values": {"magnetic_order": "antiferromagnetic", "kind_of_order_is_decided_in_this_method": true, "net_moment_μB_per_formula_unit": 0.0, "site_moments_μB": {"Mn": [3.92, -3.92], "Pt2": [0.12, -0.12]}, "with_spin_orbit": {"sizes_of_spin_moments_μB": {"Mn": 3.9}}, "without_it_on_the_same_k_points": {"sizes_of_spin_moments_μB": {"Mn": 3.91}}, "list_of_orders": [{"order": "the ground state's order (spins opposed in all of the Mn–Mn pairs at 2.78 Å, none at 3.93 Å and none at 11.75 Å)", "energy_meV_per_magnetic_atom": -151}, {"order": "spins opposed in all of the Mn–Mn pairs at 2.78 Å, none at 3.93 Å and all at 11.75 Å", "energy_meV_per_magnetic_atom": -140}, {"order": "spins opposed in all of the Mn–Mn pairs at 2.78 Å, none at 3.93 Å and half at 11.75 Å", "energy_meV_per_magnetic_atom": -135}, {"order": "spins opposed in half of the Mn–Mn pairs at 2.78 Å, half at 3.93 Å and none at 11.75 Å", "energy_meV_per_magnetic_atom": -79}, {"order": "parallel spins", "energy_meV_per_magnetic_atom": 0}]}, "ground_state": {"method": "r²SCAN", "program": "dft", "energy_above_hull_meV_per_atom": 89}, "notes_on_the_results": {"notes": ["By their coarse meshes of k-points, the list's energies can be several meV off.", "The crystal lies 89 meV per atom above another structure of this formula, one from Alexandria in space group Cmmm.", "Spins are opposed in all of the Mn–Mn pairs at 2.77 Å and in none at 3.91 Å. The spins form alternating (110) layers, 2.0 Å apart.", "This is the lowest state found from ten collinear starts. The list's distances and energies, per Mn, are from rougher runs with fewer k-points, on the structure relaxed from parallel spins. With the two compared states relaxed and with the full k-points, this state lies 155 meV per Mn below parallel spins. The list leaves out further states, from −61 up."]}}